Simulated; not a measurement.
{"formula": "Pm2TbHoN4", "space_group": "P2/m", "property": "band gap", "method": {"name": "HSE06, without phonons or spin–orbit coupling", "program": "our DFT code", "known_error": "In our tests on six semiconductors with 4f electrons in the core, HSE06's gap was narrower than the measured one, mostly an edge of absorption, by 0.35 eV on average and by up to 0.6."}, "notes": ["Real 4f levels can lie within the gap, and absorb light below it.", "Coordinates of k are in the reciprocal axes of the conventional cell.", "The remaining notes are on the crystal's structure and ground state.", "Pm, Tb and Ho are calculated as trivalent, with their 4f electrons held in the core, so those moments and levels are left out. Their PAW files are pslibrary's, regenerated with an added f projector that was set by agreement with VASP."], "values": {"band_gap_eV": 0.68, "gap_type": "direct", "valence_top_at": "Γ", "conduction_bottom_at": "Γ", "least_direct_gap_eV": 0.68}, "structure": {"cell": {"a": 6.118, "b": 3.532, "c": 6.124, "beta": 109.45}, "sites": [["Pm", "1a", 0, 0, 0], ["Pm", "1e", 0.5, 0.5, 0], ["Tb", "1f", 0, 0.5, 0.5], ["Ho", "1g", 0.5, 0, 0.5], ["N", "2m", 0.2485, 0, 0.7413], ["N", "2n", 0.2546, 0.5, 0.2596]], "relaxed_in": "r²SCAN", "starting_structure": "a calculated one from the Alexandria database"}, "ground_state": {"method": "r²SCAN", "program": "our DFT code", "energy_above_hull_meV_per_atom": 18, "band_gap_eV": 0.21, "magnetic_order_without_4f_moments": "none"}, "notes_on_the_results": {"notes": ["The conduction bands are as low at the zone-boundary point k = (0.5, 0.5, −0.5), to within 0.01 eV."]}, "run_times": {"this_property": ["Our DFT code, HSE06 single point with band energies, 2 runs (8 atoms, 128 k-points): 6.6 min (bands at 4 k-points) and 8.1 min (bands at 5 k-points) on 16 vCPUs (Intel Xeon)."]}}